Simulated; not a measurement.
{"formula": "Nb2Fe21B6", "space_group": "Fm-3m", "property": "magnetic ground state among collinear orders", "method": {"name": "r²SCAN", "program": "dft", "known_error": "On metals of V to Ni other than oxides and halides in our tests, it told rightly whether a magnet has a net moment or is an antiferromagnet in 82 of 96, made strong magnets' net moments 14% too large on average, and gave moments to 13 of 22 that have no magnetic order. Its competing phases and elements may have used any of our builds. Put on one zero, their energies agreed within 0.13 meV per atom in nine of ten, but about one magnetic run in fifty ended in another state."}, "notes": ["The moments are spins alone, and a site's is that within a sphere whose radius is about 0.4 of its atom's shortest bond.", "A label such as Fe1 counts that element's sites, in the structure's order.", "Moments that are too large can reverse the polarisation's sign, as they do in iron.", "r²SCAN puts the magnetic metals Cr, Fe and Co too low in energy beside many of their compounds, so one that has been made can seem unstable, most of all where that element is among its competing phases.", "In our tests r²SCAN made most magnetic metals' net moments too large, a few by over half. A weak moment can be several times too large, and even a large one may not be real."], "caution": "Some of these results are doubtful; see the notes after them.", "structure": {"cell": {"a": 10.722}, "sites": [["Nb", "8c", 0.25, 0.25, 0.25], ["Fe", "4a", 0, 0, 0], ["Fe", "32f", 0.3844, 0.3844, 0.3844], ["Fe", "48h", 0, 0.1718, 0.1718], ["B", "24e", 0.2742, 0, 0]], "relaxed_in": "r²SCAN", "starting_structure": "a calculated one from the Alexandria database"}, "values": {"magnetic_order": "ferrimagnetic", "kind_of_order_is_decided_in_this_method": true, "net_moment_μB_per_formula_unit": 47.03, "magnetisation_T": 1.78, "site_moments_μB": {"Nb": -0.77, "Fe1": 3.03, "Fe2": 2.15, "Fe3": 2.61, "B": -0.21}, "spin_polarisation_at_fermi_level_percent": -43, "list_of_orders": [{"order": "parallel spins on Fe1, Fe2 and Fe3 with Nb opposed", "energy_meV_per_magnetic_atom": 0}, {"order": "spins opposed in none of the Fe3–Fe3 pairs at 2.37 Å, none of the Fe2–Fe2 pairs at 2.48 Å and all of the Fe1–Fe3 pairs at 2.60 Å", "energy_meV_per_magnetic_atom": 44}, {"order": "spins opposed in 2/3 of the Fe3–Fe3 pairs at 2.37 Å, none of the Fe2–Fe2 pairs at 2.48 Å and none of the Fe1–Fe3 pairs at 2.60 Å", "energy_meV_per_magnetic_atom": 134}, {"order": "spins opposed in all of the Fe3–Fe3 pairs at 2.37 Å, all of the Fe2–Fe2 pairs at 2.48 Å and half of the Fe1–Fe3 pairs at 2.60 Å", "energy_meV_per_magnetic_atom": 296}]}, "ground_state": {"method": "r²SCAN", "program": "dft", "energy_above_hull_meV_per_atom": 54}, "notes_on_the_results": {"notes": ["By their coarse meshes of k-points, the list's energies can be several meV off.", "The polarisation is averaged over about 0.1 eV, and is negative since it favours the minority spin.", "This is the lowest state found from 16 collinear starts. The list's distances and energies, per Fe, are from rougher runs with fewer k-points, on the structure relaxed from parallel spins. With the two compared states relaxed and with the full k-points, the best other state whose large spins aren't parallel lies 43 meV per Fe higher. The list leaves out further states, from +159 up."]}}